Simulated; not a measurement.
{"formula": "Cu4AlSi", "space_group": "Cmcm", "property": "relaxed structure and formation energy", "method": {"name": "r²SCAN", "program": "dft", "known_error": "On alloys and other crystals with few anions or none in our tests, it missed measured formation enthalpies by 0.05 eV per atom and volumes by 1.5% on average. Its competing phases and elements may have used any of our builds. Put on one zero, their energies agreed within 0.13 meV per atom in nine of ten, but about one magnetic run in fifty ended in another state."}, "notes": ["A learned potential took the relaxation's first steps, and DFT finished it. No distortion of lower symmetry was looked for, except any that an order of spins or orbitals brings, so the crystal may be unstable against one.", "The hull is built from a list of measured and predicted phases of these elements, in the same method. Most of those were relaxed by a learned potential and then loosely by DFT, which in a few left the potential's cell as it was.", "In our tests the cohesive energies of 22 transition metals missed by 0.4 eV per atom on average, and a compound carries its elements' errors in proportion.", "The states at the Fermi level are averaged over about 0.1 eV.", "A label such as Cu1 counts that element's sites, in the structure's order.", "The formation energy is relative to fcc Cu, fcc Al and diamond Si.", "Our list of phases has no other structure of this formula, so none was compared."], "values": {"formation_energy_eV_per_atom": -0.073, "energy_above_hull_meV_per_atom": 81, "cohesive_energy_eV_per_atom": 4.05, "band_gap_eV": 0.0, "states_at_fermi_level_per_eV_per_atom": 0.27, "unenhanced_sommerfeld_coefficient_mJ_per_K2_per_mol_of_atoms": 0.64, "density_g_per_cm3": 6.72, "volume_Å3_per_atom": 12.74, "magnetic_order": "none", "dimensions_of_bonding": 3, "is_polar": false, "nearest_neighbours_Å": {"Cu–Cu": 2.46, "Cu–Al": 2.47, "Cu–Si": 2.48}, "neighbours": {"Cu1": "8 Cu (2 at 2.48, 4 at 2.53 and 2 at 2.56 Å) and 4 Si at 2.55 Å [cuboctahedron]", "Cu2": "3 Si (2 at 2.48 and 1 at 2.63 Å), 8 Cu (4 at 2.52 and 4 at 2.53 Å) and 1 Al at 2.64 Å [cuboctahedron]", "Cu3": "5 Cu at 2.46 to 2.56 Å, 3 Al (1 at 2.47 and 2 at 2.57 Å) and 2 Si at 2.49 Å", "Al": "7 Cu (2 at 2.47, 4 at 2.57 and 1 at 2.64 Å) and 4 Al at 3.15 Å", "Si": "11 Cu at 2.48 to 2.63 Å"}, "shortest_distances_of_other_pairs_Å": {"Si–Si": 3.57, "Al–Si": 3.58}, "lowest_mixture_of_other_formulas": [{"formula": "Cu9Al4", "space_group": "P-43m", "share_of_atoms": 0.542, "formation_energy_eV_per_atom": -0.23, "structure_is_from": "the Materials Project"}, {"formula": "Cu4Si", "space_group": "P2_13", "share_of_atoms": 0.365, "formation_energy_eV_per_atom": -0.081, "structure_is_from": "our own calculations"}, {"formula": "Si", "share_of_atoms": 0.094}], "energy_above_that_mixture_meV_per_atom": 81}, "structure": {"cell": {"a": 3.571, "b": 17.255, "c": 4.961}, "sites": [["Cu", "4a", 0, 0, 0], ["Cu", "4c", 0, 0.4253, 0.25], ["Cu", "8f", 0, 0.1481, 0.0017], ["Al", "4c", 0, 0.2725, 0.25], ["Si", "4c", 0, 0.5778, 0.25]], "relaxed_in": "r²SCAN", "before_relaxation": {"source": "a calculated one from the Alexandria database", "space_group": "Cmcm", "cell": {"a": 3.597, "b": 17.613, "c": 4.984}, "sites": [["Cu", "4a", 0, 0, 0], ["Cu", "4c", 0, 0.4248, 0.25], ["Cu", "8f", 0, 0.1492, 0.0022], ["Al", "4c", 0, 0.2721, 0.25], ["Si", "4c", 0, 0.5793, 0.25]]}}, "notes_on_the_results": {"notes": ["No lower state came from starting with parallel spins."]}, "run_times": {"relaxation_and_ground_state": ["The learned potential PET-MAD, first guess at the structure, which DFT may not use (12 atoms): 12 s on 4 vCPUs (Intel Xeon).", "r²SCAN single point, 5 runs (12 atoms): from 13 s (200 k-points, light settings) to 32 s (200 k-points, spin-polarised, light settings) on 4 vCPUs (AMD EPYC), summing to 1.9 min.", "r²SCAN relaxation, 2 runs (12 atoms, 6 steps): 12 s (288 k-points) and 19 s (560 k-points) on 16 vCPUs (AMD EPYC).", "r²SCAN single point with band energies (12 atoms, 336 k-points, bands at 264 k-points): 18 s on 16 vCPUs (AMD EPYC).", "Together these used 21 vCPU-minutes."]}}